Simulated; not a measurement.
{"fragment": "C2H5", "formula": "C2H5", "covered_by": "C6H6*, 3 in the cell, or 1.7 a nm²", "abbreviations": {"C6H6": "benzene, C6H6"}, "face": "Mo(110)", "about": "Part of a network of reactions for the thermal atomic layer deposition of Mo on itself. The slab was cut from the crystal at rev-vdW-DF2's lattice (a = 3.149 Å), and is 6.7 Å thick, with its lowest 50% of atoms held. In rev-vdW-DF2's tests of this slab with Cl, CO and an adatom, a finer k-mesh than the energies' moved an energy of adsorption by up to 0.03 eV (1.5%), a wider cell (where the site was the same) by 0.02 eV (0.8%), and more held layers by 0.02 eV (0.9%), where the percentages are of those energies' mean size. ", "method": "Plane-wave PAW DFT in our DFT code. rev-vdW-DF2 made the structures and vibrations, from starts that learned potentials proposed, and r²SCAN+rVV10, optB88-vdW and RPBE are single points on those structures. optB88-vdW is close kin to rev-vdW-DF2, so their agreement shows little. RPBE has no dispersion, so it binds large fragments too weakly, to the slab and to each other. A star marks what is adsorbed. Energies are electronic, with no zero-point energy unless they say so. PET-MAD ran with D3 dispersion. The slab is Mo100, with its lowest 50 atoms held, in a cell of 1.75 nm² by 22.5 Å, with a dipole correction. Its k-mesh is 2×2 shifted for structures and 3×3 for energies, which are extrapolated from a Gaussian smearing of 0.2 eV. Each energy had a search for lower electronic states. rev-vdW-DF2's also tested for a magnet, and the other methods have spin only where it found one. In a bond or a structure the slab's atoms are marked (s) and the layer's (l), and z is from the slab's highest atom under the layer alone. Atoms count as bonded within 1.22 times the sum of their covalent radii plus 0.1 Å, and hollows of different stacking aren't told apart. Wavenumbers are with the slab held still, so by the reduced mass the stretch of a bond to one of its atoms is too low, by up to about half where that atom is much the lighter. The layer is held still too, so the stretch of a heavy atom's bond to one of its light atoms can be several times too low. The layer's copies are spectators, and whatever the equation names is added to them. Every structure has that same count, which stay whole on the slab but are arranged anew, and its energy is taken against the layer alone, as its own search arranged it, which needn't be the lowest way. What is added can squeeze the spectators into the rest of a small cell, which can cost more than on a wide face at this coverage. Only a metal atom that is added, bare or in a complex, may bond to spectators, and not if one of its ligands is their like. Any other bond to one counts as another species, and so as another step. Whether such a layer would form, or last at a process's temperature, isn't tested here.", "the_layer_alone_in_rev-vdW-DF2": {"copies_by_their_bonds": {"C to 1 Mo (×3); C to 2 Mo (×2); C to 3 Mo": 3}}, "known_errors": ["Against 9 binding energies of H, O and small molecules on Ru, Rh and Ir, derived from measurements, the mean absolute error was 0.33 eV (29% of the mean size) in rev-vdW-DF2, 0.49 (43%) in r²SCAN+rVV10, 0.33 (29%) in optB88-vdW and 0.29 (25%) in RPBE. In rev-vdW-DF2, all of them were too strong. RPBE's error is mostly that of NH₃ and two alkanes, which it binds too weakly or not at all. In rev-vdW-DF2, 7 differences between them of over 0.2 eV (0.61 on average) were 25% off, and 100% had the right sign. So rev-vdW-DF2 missed our pass mark (0.2 eV and 25%, with differences under 50% off and 85% right in sign). Trends between faces are barely tested. No measured case had a halogen, a precursor or a large ligand, or was on Mo or a compound.", "That check is of clean faces. Among spectators only two values were checked, water's binding among O on Ru and CO's barrier to burning among O on Rh (with 0.44 of a layer, against the measured 0.5), and the mean absolute error was 0.18 eV (20% of the mean size) in rev-vdW-DF2, 0.33 (37%) in r²SCAN+rVV10, 0.18 (21%) in optB88-vdW and 0.27 (30%) in RPBE. These are too few for a pass.", "A lower arrangement may exist. A fragment that is no step's reactant has seldom had such a start.", "Of 161 random states and tops on covered faces, a search twice as long from another seed found one lower by over 0.1 eV for 29 (18%), by 1.12 eV at most, and only a higher one for 25. It found one for 1 of the 2 that had none.", "In 14 random cases with no spin in the narrower cells, VASP's r²SCAN+rVV10 gave the saddles' heights over their two ends within 0.008 eV of this program's on average (1.0% of their mean size), and 0.04 eV at worst."], "search": "The learned potential PET-MAD relaxed 73 starts, and then 32 changes to the lowest. Some were set aside, as a spectator broke up (9 starts); it bonded to a spectator (5 starts); it broke up (1 start). Another learned potential relaxed the lowest again. DFT relaxed 4 of the proposed structures.", "reaction": "2 CH4(g) → C2H5* + 1.5 H2(g)", "its_energy_eV": {"covered": {"rev-vdW-DF2": 0.57, "r²SCAN+rVV10": 0.57, "optB88-vdW": 0.62, "RPBE": 1.69, "range": "1.12 eV, 130% of their mean size (0.05 eV without RPBE)", "signs": "agree"}, "clean": {"rev-vdW-DF2": 0.4, "r²SCAN+rVV10": 0.38, "optB88-vdW": 0.49, "RPBE": 1.32}}, "rise_from_the_clean_face_eV": {"rev-vdW-DF2": 0.16, "r²SCAN+rVV10": 0.2, "optB88-vdW": 0.13, "RPBE": 0.36, "range": "0.23 eV, 108% of their mean size (0.07 eV without RPBE)", "signs": "agree"}, "in_rev-vdW-DF2": {"bonded": "C to 3 Mo; H to 1 Mo (×2); C to 1 Mo", "bonded_on_the_clean_face": "C to 3 Mo; H to 1 Mo (×3); C to 1 Mo", "bonds_to_the_slab_Å": {"C1–Mo(s)": [2.27, 2.44, 2.52], "H3–Mo(s)": [2.14], "C4–Mo(s)": [2.56], "H7–Mo(s)": [2.08]}, "own_bonds_Å": {"C1–H2": 1.13, "C1–H3": 1.14, "C1–C4": 1.52, "C4–H5": 1.1, "C4–H6": 1.1, "C4–H7": 1.16}, "bader_charge_e": -0.54, "bader_charges_e": {"C1": -0.43, "H2": -0.04, "H3": -0.03, "C4": -0.03, "H5": 0.03, "H6": 0.02, "H7": -0.06}, "work_function_eV": {"the_layer_alone": 3.73, "with_it": 3.58}, "wavenumbers_cm-1": "134 161 237 255 288 399 616 919 947 1013 1126 1170 1282 1316 1381 1505 2333 2559 2628 2947 3010", "to_the_nearest_spectators_Å": ["H2–H(l) 2.13", "H7–H(l) 2.43", "H7–H(l) 3.23"], "structure_Å": "C1 0.00 0.00 1.66; H2 -1.05 -0.32 1.94; H3 0.00 1.10 1.93; C4 1.04 -0.73 2.51; H5 1.65 -0.04 3.10; H6 0.58 -1.49 3.16; H7 1.82 -1.32 1.90; Mo(s) -1.54 -0.85 -0.14; Mo(s) 1.19 -0.91 -0.05; Mo(s) 0.26 1.65 -0.12; H(l) -1.84 -2.19 2.59; H(l) 2.35 -3.68 2.13; H(l) 4.85 -0.34 2.44"}, "notes": ["Some of the clean face's values are from a cell of another width."], "run_times": ["a search for a fragment's layers with the learned potential PET-MAD (172 atoms): 2,164 s on 16 vCPUs (Intel Xeon).", "anneals by molecular dynamics, and relaxations with a learned potential, and not DFT (136 atoms): 90 s on one shared H100.", "relaxations with a learned potential, and not DFT, 2 runs (136 to 143 atoms): 1 to 2 s each on one shared H100.", "rev-vdW-DF2 relaxation of a slab in our DFT code, 8 runs (136 to 143 atoms): 165 to 668 s each on 16 vCPUs (AMD EPYC, Intel Xeon).", "rev-vdW-DF2 single point on a slab in our DFT code, with a search for lower electronic states, 4 runs (136 to 143 atoms): 117 to 1,660 s each on 16 vCPUs (AMD EPYC, Intel Xeon).", "a search for a fragment's poses with the learned potential PET-MAD (107 atoms): 189 s on 16 vCPUs (AMD EPYC).", "a search for a fragment's poses among spectators with the learned potential PET-MAD (143 atoms): 399 s on 16 vCPUs (Intel Xeon).", "r²SCAN+rVV10 single point on a slab in our DFT code, with a search for lower electronic states, 2 runs (136 to 143 atoms): 258 to 841 s each on 16 vCPUs (AMD EPYC, Intel Xeon).", "optB88-vdW single point on a slab in our DFT code, with a search for lower electronic states, 2 runs (136 to 143 atoms): 93 to 295 s each on 16 vCPUs (AMD EPYC, Intel Xeon).", "RPBE single point on a slab in our DFT code, with a search for lower electronic states, 2 runs (136 to 143 atoms): 91 to 124 s each on 16 vCPUs (AMD EPYC, Intel Xeon).", "rev-vdW-DF2 force constants of an adsorbate by finite differences in our DFT code, 2 runs (143 atoms): 601 to 1,144 s each on 16 vCPUs (AMD EPYC, Intel Xeon)."]}